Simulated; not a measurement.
{"formula": "Cd2UO5", "space_group": "C2/c", "property": "Seebeck coefficient against doping and temperature", "of": {"carriers": "electrons"}, "method": {"name": "Boltzmann equation at a constant relaxation time, on HSE06's bands with spin–orbit coupling, as our own script fitted them to its levels and r²SCAN's", "program": "The DFT code and BoltzTraP2 26.3.1", "known_error": "In our only tests with gaps over 1 eV in r²SCAN, on three oxides and TiCoSb, whose gaps reach 2.2 eV, it fell short of all 14 measured coefficients, typically by a third."}, "notes": ["BoltzTraP2 interpolated the bands from 107 k-points that symmetry leaves distinct, and misses further points near the edges by about 1 meV.", "Each mass is that of one parabolic band with as many electrons and the same conductivity or Seebeck coefficient.", "While one sign of carrier conducts, the coefficient depends on how the relaxation time changes with energy, and not on its length. The second set of values has scattering in proportion to the density of states, which in doped crystals missed measurements by more, nearly always falling short, and sometimes had the wrong sign.", "Doping only moves the Fermi level in the static crystal's bands, which is crude at 10²¹ per cm³. Phonon drag and polarons are left out, and whether the crystal can be so doped or so heated isn't calculated.", "The remaining notes are on the crystal's structure and ground state.", "Where empty 5f levels set the gap, that in r²SCAN can be far narrower than a hybrid functional's, and we haven't tested it against measurement.", "With spin–orbit coupling a gap in r²SCAN is usually too narrow, so it needn't be nearer the real one than the gap without."], "caution": "Some of these results are doubtful; see the notes after them.", "structure": {"cell": {"a": 11.642, "b": 5.368, "c": 8.045, "beta": 111.25}, "sites": [["Cd", "8f", 0.1503, 0.4813, 0.2776], ["U", "4a", 0, 0, 0], ["O", "4e", 0, 0.1943, 0.25], ["O", "8f", 0.0906, 0.2954, 0.9681], ["O", "8f", 0.1656, 0.1723, 0.6377]], "relaxed_in": "r²SCAN", "starting_structure": "a calculated one from the Materials Project"}, "values": {"net_doping_per_cm3": [1e+18, 1e+19, 1e+20, 1e+21], "seebeck_coefficient_microvolt_per_K": {"300 K": [-792, -594, -395, -191], "600 K": [-813, -614, -415, -212], "900 K": [-832, -633, -435, -233]}, "seebeck_coefficient_with_scattering_by_density_of_states_microvolt_per_K": {"300 K": [-788, -589, -390, -187], "600 K": [-812, -614, -416, -213], "900 K": [-846, -648, -449, -250]}, "seebeck_coefficient_by_axis_microvolt_per_K": {"best conducting": {"300 K": [-794, -595, -396, -192], "600 K": [-812, -614, -415, -212], "900 K": [-831, -632, -434, -232]}, "second": {"300 K": [-796, -598, -399, -197], "600 K": [-823, -624, -426, -224], "900 K": [-839, -641, -442, -241]}, "third": {"300 K": [-766, -568, -369, -166], "600 K": [-804, -606, -407, -205], "900 K": [-838, -641, -442, -243]}}, "conductivity_over_relaxation_time_1e18_per_ohm_m_s": {"300 K": [0.00086, 0.0086, 0.085, 0.77], "600 K": [0.0004, 0.004, 0.04, 0.36], "900 K": [0.00025, 0.0025, 0.025, 0.23]}, "conductivity_over_relaxation_time_by_axis_1e18_per_ohm_m_s": {"best conducting": {"300 K": [0.0023, 0.023, 0.22, 2.0], "600 K": [0.0011, 0.011, 0.1, 0.96], "900 K": [0.00067, 0.0067, 0.066, 0.62]}, "second": {"300 K": [0.00019, 0.0019, 0.019, 0.17], "600 K": [9.5e-05, 0.00095, 0.0095, 0.088], "900 K": [6.3e-05, 0.00063, 0.0063, 0.059]}, "third": {"300 K": [0.00013, 0.0013, 0.012, 0.11], "600 K": [5.2e-05, 0.00052, 0.0051, 0.046], "900 K": [3.3e-05, 0.00033, 0.0032, 0.03]}}, "fermi_level_above_the_conduction_band_bottom_eV": {"300 K": [-0.21, -0.15, -0.09, -0.03], "600 K": [-0.45, -0.33, -0.21, -0.09], "900 K": [-0.7, -0.52, -0.34, -0.16]}, "conductivity_mass_in_electron_masses": {"300 K": [33, 33, 33, 36], "600 K": [70, 70, 71, 77], "900 K": [110, 110, 110, 120]}, "seebeck_mass_in_electron_masses": {"300 K": [10, 10, 10, 8.9], "600 K": [5.9, 5.9, 5.9, 5.3], "900 K": [4.6, 4.6, 4.5, 4.2]}, "highest_power_factor_over_relaxation_time_1e10_W_per_m_K2_s": {"300 K": 2.8, "600 K": 1.6, "900 K": 1.3}, "doping_at_that_power_factor_per_cm3": {"300 K": 9e+20, "600 K": 1e+21, "900 K": 1e+21}, "seebeck_coefficient_at_that_power_factor_microvolt_per_K": {"300 K": -205, "600 K": -212, "900 K": -233}, "gap_of_these_bands_eV": 3.62}, "ground_state": {"method": "r²SCAN", "program": "dft", "energy_above_hull_meV_per_atom": 22, "magnetic_order": "none"}, "notes_on_the_results": {"notes": ["The electrons are so heavy that they may hop rather than move in bands, which the calculation assumes.", "The bands are r²SCAN's, corrected by a fit to HSE06's own levels at 38 k-points. Near the edges the fit misses a point that is left out of it by about 2 meV, on average.", "The bands have a gap of 3.62 eV, against a gap of 1.98 eV in r²SCAN with spin–orbit coupling. HSE06 places f bands only roughly, so these results would be unreliable if the narrow f bands of U lay near a band edge, which this calculation doesn't tell.", "Within 0.3 eV of their bottom, the conduction bands have minima at the zone-boundary point k = (0.5, 0.5, 0) (one valley) and at the zone-boundary point k = (1, 0, 0) (one valley, 0.07 eV higher). Here k is in the reciprocal axes of the conventional cell. Valleys with a barrier of under 15 meV between them count as one.", "The electrons are so heavy that their band is probably the f band of U, so these values are unreliable.", "The values without an axis are for grains of all orientations side by side. In so low a symmetry the axes are the conductivity's principal ones, which are found anew at each doping and temperature. It can conduct under 5% as well along the third as it does at best, so the coefficient there is of little use.", "The highest power factor is sought among the dopings of 10¹⁷ to 10²¹ per cm³ that give the coefficient the carriers' own sign, and leave the Fermi level within 0.5 eV of the gap. At 600 and 900 K it is still rising at one of those limits."]}, "run_times": {"this_property": ["r²SCAN+SOC single point with band energies, 4 runs (16 atoms, 45 k-points): from 19 s (bands at 58 k-points) to 46 s (bands at 80 k-points) on 16 vCPUs, summing to 1.9 min.", "Gaussian-process model of a hybrid's correction to the bands, 3 runs: 1 to 2 s each on 4 vCPUs (AMD EPYC), summing to 5 s.", "HSE06+SOC single point with band energies, 3 runs (16 atoms, 18 k-points, light settings): from 5.8 min to 13 min (both of those: bands at 9 k-points) on 16 vCPUs, summing to 26 min.", "BoltzTraP2, band interpolation and Boltzmann transport (16 atoms, 17 bands, 107 irreducible k-points): 6 s on 4 vCPUs (AMD EPYC).", "BoltzTraP2, band interpolation and search for valleys (16 atoms, 17 bands, 107 irreducible k-points): 3 s on 4 vCPUs (AMD EPYC).", "Together these used 7.5 vCPU-hours."]}}